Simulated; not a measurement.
{"property": "hyperfine couplings of a paramagnetic defect, as ESR and ENDOR would see them", "host": "α-quartz SiO₂", "formula": "SiO2", "defect": "C on a site of O next to C on a site of O", "symbol": "C_O–C_O", "charge": 1, "spin_S": "1/2", "method": "Every coupling is calculated by DFT, and not measured, in the plane-wave PAW program VASP 6.6.1 (a patched build), with the tensors as in Szász, Hornos, Marsman and Gali (Phys. Rev. B 88, 075202). Each is under its method's name: the screened hybrid HSE06; DD-PBE0, an unscreened hybrid with a share of 1/ε∞ = 0.417 of exact exchange (with ε∞ from r²SCAN in our DFT code); the meta-GGA r²SCAN; or the GGA PBEsol. With less exact exchange a trapped carrier tends to spread further. The cell has 144 sites, on r²SCAN's lattice from our DFT code, with the Γ point alone, a cutoff of 400 eV and the PAW files C, O and Si_GW. The starting structure and the spin came from an earlier search over sites, shapes and spins, in r²SCAN and HSE06 in our DFT code. HSE06 relaxed it at that spin, aiming at forces under 0.05 eV/Å. Each method was then made self-consistent at that one structure and spin, from HSE06's orbitals. The contact term includes VASP's perturbative term for the core's polarisation at C and O, which VASP finds with a GGA's potential in every method. It leaves out the frozen core's polarisation at Si. The calculation is scalar-relativistic, with no spin–orbit coupling, and so has no g shift and no orbital term. It has no vibrations either. Nuclear spins, moments and abundances are from EasySpin's table, after Stone (IAEA INDC(NDS)-0658 and 0650).", "lab_check": "For nuclei other than transition-metal guests' own, the method passed its check against 73 measured couplings of 45 centres: HSE06's median error in a coupling's size was 7%, with 65 within 30%. DD-PBE0's was 7%, r²SCAN's 10% and PBEsol's 19%. HSE06's median error in 16 measured quadrupole couplings' sizes was 8%, and 58 of 71 centres had the point group of their source's model. Signs weren't checked, and many of the measured values were read from abstracts or from others' tables. Another 8 measured centres have no finished calculation.", "known_error": "In tests in HSE06 on a few centres, the largest coupling of the atom with the most spin changed by up to 7% in a cell twice as large (5 centres, in SiC, AlN, Si₃N₄ and HfO₂), by up to 3% with a higher cutoff and finer grids (9 centres), and by under 1% when relaxed further (10). In the first two of those tests, weaker couplings changed by up to 11% and 6%. All of those were at the Γ point. For five more centres in smaller cells of InGaZnO₄, In₂O₃ and ZnO, three of them at a mean-value point, the higher cutoff and finer grids changed none by over 4%. In narrower gaps the spin reaches further, and the errors are larger: for Se⁺ in Si, in PBEsol, 512 sites on a mesh changed the nearest Si's coupling by about 20%, and a weaker one by over a factor of two. Each PAW file was tested on a few small radicals or free ions, against all-electron X2C in PySCF in the same functional, with the coupling's operator by our own code. Each isotope below has VASP's error in a for the worst test with s-like spin, and for the worst with pure p or d spin, whose a comes from polarisation alone, where there was such a test. Those errors are percentages of the all-electron HSE06 value, and a positive one lies on the side away from zero. With p or d spin, much of r²SCAN's and PBEsol's difference from HSE06 in a is this error in the core's treatment, so b and the atoms' spins compare the functionals more fairly. The field gradients weren't tested in that way. Quadrupole couplings of B, Zn, Ga, Ge and In may be somewhat off. Searching 61 defects again, with three times the random moves, found a lower state at 7 of their 183 stable charges (4%).", "definitions": "Couplings are for H = S·A·I, with the state's whole spin S, and include the sign of the isotope's magnetic moment. The isotropic part a is the contact term. The axial part b is half of the dipolar principal value of largest size, so an axial tensor has a + 2b along its axis and a − b across it. At g = 2, 28.0 MHz splits a line by 1 mT. Vzz is the electric field gradient's principal value of largest size, and η is |Vxx − Vyy|/|Vzz|. In the methods other than HSE06, b and Vzz are from the principal values whose axes lie nearest to HSE06's. An atom's spin is the net spin, in electrons, of all the space that is nearer to it than to any other atom, so a vacancy's is shared among its neighbours. The parts by angular momentum are those within its PAW sphere, which misses much of a diffuse orbital and can take in some of a neighbour's. Places are in Å from the defect's middle. They and the axes are in the Cartesian frame of the primitive cell below. A small v is a vacancy.", "notes": ["In the search this charge was never the lowest, at any Fermi level in the gap, so it would be seen only out of equilibrium, as after light or irradiation."], "structure_in_HSE06": {"in_words": "One C lies 0.39 Å from a 2-fold site of O, with 1 C at 1.30 Å and 2 Si at 1.87 Å. One C lies between the sites, with 1 C at 1.30 Å and 2 Si at 1.82 to 1.88 Å. A 2-fold site of O is empty, 2.31 Å from the C and 1.13 Å from the C. Those two atoms are 1.30 Å apart.", "atoms_as_element_x_y_z_spin": ["C -1.14 0.24 -0.24 0.34", "C 0.15 0.10 -0.19 0.22", "Si 1.87 0.28 -0.93 0.04", "Si -0.54 -0.13 1.49 0.22", "Si -2.92 0.14 -0.83 0.03", "O 3.02 0.39 0.17 0.00"]}, "spin_on_all_atoms_by_element": {"HSE06": {"C": 0.56, "O": 0.15, "Si": 0.29}, "DD-PBE0": {"C": 0.58, "O": 0.13, "Si": 0.29}, "r²SCAN": {"C": 0.55, "O": 0.16, "Si": 0.29}, "PBEsol": {"C": 0.53, "O": 0.18, "Si": 0.29}}, "isotopes": {"¹³C": {"I": "1/2", "γ/2π_MHz/T": 10.708, "natural_abundance_percent": 1.07, "tests_on_radicals": {"with s-like spin": {"all_electron_a_in_HSE06_MHz": 288, "VASP's_error_percent": {"HSE06": 1, "r²SCAN": 9, "PBEsol": 5}}, "with pure p spin": {"all_electron_a_in_HSE06_MHz": 83.2, "VASP's_error_percent": {"HSE06": 5, "r²SCAN": 40, "PBEsol": 19}}, "VASP's_error_in_b_in_HSE06_percent": 3}}, "²⁹Si": {"I": "1/2", "γ/2π_MHz/T": -8.465, "natural_abundance_percent": 4.6832, "tests_on_radicals": {"with s-like spin": {"all_electron_a_in_HSE06_MHz": -416, "VASP's_error_percent": {"HSE06": 1, "r²SCAN": -5, "PBEsol": 2}}, "with pure p spin": {"all_electron_a_in_HSE06_MHz": -145, "VASP's_error_percent": {"HSE06": 3, "r²SCAN": -15, "PBEsol": 8}}, "VASP's_error_in_b_in_HSE06_percent": -1}}, "¹⁷O": {"I": "5/2", "γ/2π_MHz/T": -5.774, "Q_barn": -0.0256, "natural_abundance_percent": 0.038, "tests_on_radicals": {"with s-like spin": {"all_electron_a_in_HSE06_MHz": -275, "VASP's_error_percent": {"HSE06": 3, "r²SCAN": 15, "PBEsol": 6}}, "with pure p spin": {"all_electron_a_in_HSE06_MHz": -58.8, "VASP's_error_percent": {"HSE06": 5, "r²SCAN": 69, "PBEsol": 19}}, "VASP's_error_in_b_in_HSE06_percent": 2}}}, "about_the_shells": "No symmetry was imposed on the runs. The approximate point group has those of the crystal's operations that keep the nearby atoms within 0.07 Å (0.2 Å in a flexible network, if its bonds match), and the main spins and their couplings within 15%, in HSE06 or on a mesh if one was run. Spins and tensors are averaged over it, since the supercell and its k-point often have less symmetry than the defect. Where they split like nuclei by more than that, the group found is too low. A shell is the nuclei of one element that lie about as far from the defect's middle and whose principal values match within about 5% of the largest, by symmetry or by chance. Its values are their mean, and its place, neighbours and axis are those of one of them. Only the defect's own atoms, those with the most spin and the most strongly coupled are given, and none that lies nearly as close to the defect's image in the next cell. The values are for one frozen structure, whose spin can be gathered on fewer atoms than ESR finds. A real centre that hops or tunnels between like distortions shows their average, and one on another of the host's sites may differ.", "approximate_point_group": "C1", "shells": [{"nucleus": "¹³C", "count": 1, "role": "the defect's own and the one with the most spin in HSE06", "place_Å": "-1.14 0.24 -0.24", "neighbours": "1 C at 1.30 Å and 2 Si at 1.87 Å", "spin_on_each_atom": {"HSE06": 0.343, "DD-PBE0": 0.357, "r²SCAN": 0.336, "PBEsol": 0.315}, "spin_in_its_sphere_in_HSE06": {"s": 0.006, "p": 0.175}, "isotropic_a_MHz": {"HSE06": 3.89, "DD-PBE0": 7.33, "r²SCAN": 24.4}, "core's_part_of_a_in_HSE06_MHz": -38.4, "axial_b_MHz": {"HSE06": 34.6, "DD-PBE0": 35.7, "r²SCAN": 35.1, "PBEsol": 31.5}, "principal_values_in_HSE06_MHz": [73.1, -31.0, -30.5], "axis_of_b_in_HSE06": "0.07 -0.24 0.97"}, {"nucleus": "¹³C", "count": 1, "role": "the defect's own", "place_Å": "0.15 0.10 -0.19", "from_the_nearest_atom_with_the_most_spin_Å": 1.3, "neighbours": "1 C at 1.30 Å and 2 Si at 1.82 to 1.88 Å", "spin_on_each_atom": {"HSE06": 0.22, "DD-PBE0": 0.22, "r²SCAN": 0.214, "PBEsol": 0.216}, "spin_in_its_sphere_in_HSE06": {"s": 0.001, "p": 0.103}, "isotropic_a_MHz": {"HSE06": -16.3, "DD-PBE0": -16.9, "r²SCAN": -4.11, "PBEsol": -12.1}, "core's_part_of_a_in_HSE06_MHz": -23.3, "axial_b_MHz": {"HSE06": 24.6, "DD-PBE0": 25.1, "r²SCAN": 24.4, "PBEsol": 22.9}, "principal_values_in_HSE06_MHz": [-43.2, -38.5, 32.9], "axis_of_b_in_HSE06": "-0.23 -0.05 0.97"}, {"nucleus": "²⁹Si", "count": 1, "place_Å": "1.87 0.28 -0.93", "from_the_nearest_atom_with_the_most_spin_Å": 3.08, "neighbours": "3 O at 1.59 to 1.60 Å and 1 C at 1.88 Å", "spin_on_each_atom": {"HSE06": 0.042, "DD-PBE0": 0.042, "r²SCAN": 0.042, "PBEsol": 0.041}, "spin_in_its_sphere_in_HSE06": {"s": 0.01, "p": 0.019, "d": 0.008}, "isotropic_a_MHz": {"HSE06": -87.7, "DD-PBE0": -88.7, "r²SCAN": -88.6, "PBEsol": -86.8}, "axial_b_MHz": {"HSE06": -7.92, "DD-PBE0": -8.16, "r²SCAN": -7.75, "PBEsol": -7.34}, "principal_values_in_HSE06_MHz": [-104, -79.9, -79.7], "axis_of_b_in_HSE06": "0.95 0.18 -0.24"}, {"nucleus": "²⁹Si", "count": 1, "place_Å": "-0.54 -0.13 1.49", "from_the_nearest_atom_with_the_most_spin_Å": 1.87, "neighbours": "2 O at 1.57 Å and 2 C at 1.82 to 1.87 Å", "spin_on_each_atom": {"HSE06": 0.216, "DD-PBE0": 0.217, "r²SCAN": 0.214, "PBEsol": 0.21}, "spin_in_its_sphere_in_HSE06": {"s": 0.001, "p": 0.1, "d": 0.034}, "isotropic_a_MHz": {"HSE06": 14.2, "DD-PBE0": 23.6}, "axial_b_MHz": {"HSE06": -36.0, "DD-PBE0": -36.3, "r²SCAN": -35.8, "PBEsol": -34.8}, "principal_values_in_HSE06_MHz": [-57.8, 50.4, 50.2], "axis_of_b_in_HSE06": "0.98 -0.17 0.01"}, {"nucleus": "²⁹Si", "count": 1, "place_Å": "-2.92 0.14 -0.83", "from_the_nearest_atom_with_the_most_spin_Å": 1.87, "neighbours": "3 O at 1.60 to 1.61 Å and 1 C at 1.87 Å", "spin_on_each_atom": {"HSE06": 0.029, "DD-PBE0": 0.029, "r²SCAN": 0.027, "PBEsol": 0.029}, "spin_in_its_sphere_in_HSE06": {"s": 0.004, "p": 0.009, "d": 0.006}, "isotropic_a_MHz": {"HSE06": -38.3, "DD-PBE0": -37.5, "r²SCAN": -35.2, "PBEsol": -39.6}, "axial_b_MHz": {"HSE06": -5.14, "DD-PBE0": -5.28, "r²SCAN": -4.9, "PBEsol": -4.8}, "principal_values_in_HSE06_MHz": [-48.6, -33.5, -32.8], "axis_of_b_in_HSE06": "0.97 0.22 -0.04"}, {"nucleus": "¹⁷O", "count": 1, "place_Å": "2.04 -0.99 -1.88", "from_the_nearest_atom_with_the_most_spin_Å": 3.78, "neighbours": "2 Si at 1.59 to 1.62 Å", "spin_on_each_atom": {"HSE06": 0.012, "DD-PBE0": 0.011, "r²SCAN": 0.013, "PBEsol": 0.014}, "spin_in_its_sphere_in_HSE06": {"s": 0.002, "p": 0.008}, "isotropic_a_MHz": {"HSE06": -14.9, "DD-PBE0": -14.8, "r²SCAN": -16.4, "PBEsol": -15.3}, "core's_part_of_a_in_HSE06_MHz": 1.16, "axial_b_MHz": {"HSE06": -2.0, "DD-PBE0": -1.88, "r²SCAN": -2.22, "PBEsol": -2.23}, "principal_values_in_HSE06_MHz": [-19.0, -13.0, -12.9], "axis_of_b_in_HSE06": "0.84 -0.29 -0.46", "quadrupole_coupling_eQVzz/h_MHz": {"HSE06": -5.39, "DD-PBE0": -5.49, "r²SCAN": -5.1, "PBEsol": -5.07}, "η_in_HSE06": 0.13}, {"nucleus": "¹⁷O", "count": 1, "place_Å": "-0.92 -1.58 1.97", "from_the_nearest_atom_with_the_most_spin_Å": 2.87, "neighbours": "2 Si at 1.57 to 1.64 Å", "spin_on_each_atom": {"HSE06": 0.037, "DD-PBE0": 0.034, "r²SCAN": 0.04, "PBEsol": 0.043}, "spin_in_its_sphere_in_HSE06": {"s": 0.001, "p": 0.03}, "isotropic_a_MHz": {"HSE06": -2.97, "DD-PBE0": -3.57, "r²SCAN": -6.67, "PBEsol": -1.55}, "core's_part_of_a_in_HSE06_MHz": 5.34, "axial_b_MHz": {"HSE06": -6.82, "DD-PBE0": -6.51, "r²SCAN": -7.29, "PBEsol": -7.35}, "principal_values_in_HSE06_MHz": [-16.6, 3.96, 3.74], "axis_of_b_in_HSE06": "0.88 -0.36 0.31", "quadrupole_coupling_eQVzz/h_MHz": {"HSE06": -4.88, "DD-PBE0": -4.98, "r²SCAN": -4.64, "PBEsol": -4.61}, "η_in_HSE06": 0.45}, {"nucleus": "¹⁷O", "count": 1, "place_Å": "-0.41 1.03 2.54", "from_the_nearest_atom_with_the_most_spin_Å": 2.98, "neighbours": "2 Si at 1.57 to 1.64 Å", "spin_on_each_atom": {"HSE06": 0.032, "DD-PBE0": 0.03, "r²SCAN": 0.035, "PBEsol": 0.037}, "spin_in_its_sphere_in_HSE06": {"s": 0.001, "p": 0.026}, "isotropic_a_MHz": {"HSE06": -3.85, "DD-PBE0": -4.35, "r²SCAN": -7.14, "PBEsol": -2.71}, "core's_part_of_a_in_HSE06_MHz": 4.67, "axial_b_MHz": {"HSE06": -6.15, "DD-PBE0": -5.87, "r²SCAN": -6.55, "PBEsol": -6.6}, "principal_values_in_HSE06_MHz": [-16.1, 2.51, 2.1], "axis_of_b_in_HSE06": "0.95 -0.30 -0.11", "quadrupole_coupling_eQVzz/h_MHz": {"HSE06": -5.19, "DD-PBE0": -5.29, "r²SCAN": -4.95, "PBEsol": -4.9}, "η_in_HSE06": 0.47}], "agreement_between_methods": {"about": "Each is against HSE06. The overlap is 1 − Σ|s − s′|/Σ(|s| + |s′|) over all atoms, and is 1 where their spins are the same. The counts and the mean are over the shells above that have a principal value of 5 MHz or more in HSE06, and the mean is of the changes' sizes, in the principal value whose axis lies nearest to that of HSE06's largest.", "DD-PBE0": {"overlap_of_the_atoms'_spins": 0.98, "shells_with_the_same_sign_of_a": "8 of 8", "same_strongest_shell": true, "mean_change_in_the_largest_principal_value_percent": 4}, "r²SCAN": {"overlap_of_the_atoms'_spins": 0.98, "shells_with_the_same_sign_of_a": "7 of 8", "same_strongest_shell": true, "mean_change_in_the_largest_principal_value_percent": 21}, "PBEsol": {"overlap_of_the_atoms'_spins": 0.96, "shells_with_the_same_sign_of_a": "7 of 8", "same_strongest_shell": true, "mean_change_in_the_largest_principal_value_percent": 9}}, "host_crystal": {"space_group": "P3_221", "primitive_cell_Å": ["4.9192 0.0000 0.0000", "-2.4596 4.2602 0.0000", "0.0000 0.0000 5.4160"], "supercell_matrix": [[-2, 1, 0], [-2, -3, 0], [2, 1, 2]], "nearest_image_Å": 13}, "run_times": ["a rough start in PBEsol or PBEsol+U, an HSE06 relaxation, and the couplings in HSE06 and then in the three other methods, in VASP (144 atoms): 5,765 s on 16 vCPUs (AMD EPYC)."]}